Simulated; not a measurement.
{"formula": "Sr2MgReO6", "space_group": "I4/m", "property": "a calculation that gave no result", "of": {"calculation": "magnetocrystalline anisotropy", "settings": {"functional": "r2SCAN", "self-consistent": false}}, "method": {"name": "magnetocrystalline anisotropy, for the crystal as relaxed in r²SCAN", "program": "dft"}, "notes": ["The remaining notes are on the crystal's structure and ground state.", "Without a U, r²SCAN can turn an insulating oxide or halide with moments into a metal.", "The magnetic orders were compared without spin–orbit coupling, which is strong on Re, and can change which is lowest.", "r²SCAN can give a metal moments that are too large, or that the real one lacks, and can choose the wrong order."], "caution": "The crystal's structure or ground state is in some doubt; see the notes after the results.", "structure": {"cell": {"a": 5.555, "c": 7.934}, "sites": [["Sr", "4d", 0, 0.5, 0.25], ["Mg", "2a", 0, 0, 0], ["Re", "2b", 0, 0, 0.5], ["O", "4e", 0, 0, 0.2583], ["O", "8h", 0.2299, 0.2874, 0]], "relaxed_in": "r²SCAN", "starting_structure": "a calculated one from the Materials Project"}, "ground_state": {"method": "r²SCAN", "program": "dft", "energy_above_hull_meV_per_atom": 0, "magnetic_order": "ferromagnetic"}, "notes_on_the_results": {"notes": ["The anisotropy is not settled, since the spins' response to spin–orbit coupling could not be solved.", "The remaining notes are on the crystal's structure and ground state.", "The Re ions lie on a symmetry axis and, by a rough count from the net moment, may have their d level partly filled. Uniform strains that split it led to no clearly lower state, but no run started from a Jahn–Teller distortion that alternates from ion to ion. So r²SCAN could have missed a gap that needs such a distortion, or an order of the orbitals or charges."]}, "run_times": {"this_calculation": ["r²SCAN single point with force-theorem magnetic anisotropy, stopped by an error (10 atoms, 7×7×7 k-mesh, spin-polarised): 18 s on 16 vCPUs (AMD EPYC)."]}}